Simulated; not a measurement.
{"formula": "Ca2HfVO6", "space_group": "P2_1/c", "property": "a calculation that gave no result", "of": {"calculation": "magnetocrystalline anisotropy", "settings": {"functional": "r2SCAN", "self-consistent": false}}, "method": {"name": "magnetocrystalline anisotropy, for the crystal as relaxed in r²SCAN+U (U = 1 eV on V)", "program": "dft"}, "notes": ["The remaining notes are on the crystal's structure and ground state.", "r²SCAN+U can choose the wrong magnetic order, or give one to a crystal that really has none.", "A U can give moments to a compound with one d electron that really has none, as it does the metal SrVO₃, and VO₂, whose ions really pair."], "structure": {"cell": {"a": 5.431, "b": 5.534, "c": 9.508, "beta": 124.76}, "sites": [["Ca", "4e", 0.259, 0.0457, 0.7494], ["Hf", "2a", 0, 0, 0], ["V", "2d", 0.5, 0, 0.5], ["O", "4e", 0.1696, 0.0268, 0.2559], ["O", "4e", 0.2568, 0.6996, 0.0469], ["O", "4e", 0.354, 0.2185, 0.0441]], "relaxed_in": "r²SCAN+U (U = 1 eV on V)", "starting_structure": "a calculated one from the Alexandria database"}, "ground_state": {"method": "r²SCAN+U", "program": "dft", "energy_above_hull_meV_per_atom": 26, "magnetic_order": "ferromagnetic"}, "notes_on_the_results": {"notes": ["The anisotropy is not settled, since second variation couldn't be solved, and self-consistent runs alone aren't made for an order of so low a symmetry. The finest k-mesh has 64 points, with a smearing of 0.05 eV."]}, "run_times": {"this_calculation": ["r²SCAN single point with force-theorem magnetic anisotropy, stopped by an error (20 atoms, 64 k-points, spin-polarised): 42 s on 16 vCPUs (AMD EPYC).", "r²SCAN single point (20 atoms, 64 k-points, spin-polarised): 25 s on 16 vCPUs (AMD EPYC).", "pymatgen, Ewald sums of magnetic dipoles: 1 s on 4 vCPUs (Intel Xeon).", "Together these used 18 vCPU-minutes."]}}